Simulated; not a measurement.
{"formula": "Ca3Ni2Zn2P4", "space_group": "P-3m1", "property": "magnetic ground state among collinear orders", "method": {"name": "r²SCAN", "program": "dft", "known_error": "On metals of V to Ni other than oxides and halides in our tests, it told rightly whether a magnet has a net moment or is an antiferromagnet in 82 of 96, made strong magnets' net moments 14% too large on average, and gave moments to 13 of 22 that have no magnetic order. Its competing phases and elements may have used any of our builds. Put on one zero, their energies agreed within 0.13 meV per atom in nine of ten, but about one magnetic run in fifty ended in another state."}, "notes": ["The moments are spins alone, and a site's is that within a sphere whose radius is about 0.4 of its atom's shortest bond.", "A label such as P2 counts that element's sites, in the structure's order.", "Moments that are too large can reverse the polarisation's sign, as they do in iron.", "In our tests r²SCAN made most magnetic metals' net moments too large, a few by over half. A weak moment can be several times too large, and even a large one may not be real."], "caution": "Some of these results are doubtful; see the notes after them.", "structure": {"cell": {"a": 3.902, "c": 15.189}, "sites": [["Ca", "1a", 0, 0, 0], ["Ca", "2c", 0, 0, 0.272], ["Ni", "2d", "1/3", "2/3", 0.1362], ["Zn", "2d", "1/3", "2/3", 0.5592], ["P", "2d", "1/3", "2/3", 0.3924], ["P", "2d", "1/3", "2/3", 0.8633]], "relaxed_in": "r²SCAN", "starting_structure": "a calculated one, made by putting other elements into a structure from the Materials Project or the Crystallography Open Database and relaxing it with the learned potential PET-OMat"}, "values": {"magnetic_order": "ferromagnetic", "kind_of_order_is_decided_in_this_method": false, "net_moment_μB_per_formula_unit": 0.55, "magnetisation_T": 0.032, "site_moments_μB": {"Ni": 0.21, "P2": 0.03}, "spin_polarisation_at_fermi_level_percent": -38, "list_of_orders": [{"order": "parallel spins", "energy_meV_per_magnetic_atom": 0}, {"order": "no moments", "energy_meV_per_magnetic_atom": 0.3}]}, "ground_state": {"method": "r²SCAN", "program": "dft", "energy_above_hull_meV_per_atom": 38}, "notes_on_the_results": {"notes": ["By their coarse meshes of k-points, the list's energies can be several meV off.", "The polarisation is averaged over about 0.1 eV, and is negative since it favours the minority spin.", "The magnetic order is undecided, since the lowest states are too close to rank with confidence. One of them has no moments, and the values are for another. DFT often gives a metal weak moments that the real one lacks, so this one's may not be real.", "No state is clearly lower than this one, of those found from nine collinear starts. The list's distances and energies, per Ni, are from rougher runs with fewer k-points, on the structure relaxed from parallel spins. With the full k-points, and relaxed only where that promised a gain, the best other state lies 3.2 meV per Ni higher. One rougher run, whose opposed spins are slight within the atomic spheres, ended level with parallel spins, and isn't counted among the other states."]}}